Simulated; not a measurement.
{"material": "anatase TiO₂ with 1 Ca for Ti and 2 F for O in 8 formula units, in the lowest arrangement found, stress-free", "wanted": "its permittivity, soft modes and gap, as a capacitor's dielectric", "series": ["anatase TiO₂ with 1 Ca for Ti in 8 formula units, made neutral, in the lowest arrangement found, stress-free: what makes it neutral changes", "anatase TiO₂ with 1 M for Ti and 2 F for O in 8 formula units, in the lowest arrangement found, stress-free: M changes", "anatase TiO₂ with n times 1 Ca for Ti and 2 F for O, in the lowest arrangement found, stress-free: the share changes"], "method": "Plane-wave PAW DFT in VASP 6.6.1 (a patched build, r10 and r13), at 0 K and without spin, in a neutral periodic cell, Ti₇CaO₁₄F₂. It has a cutoff of 600 eV, mostly the GW potentials, a correction for Pulay stress, and 8 k-points, moved a quarter of a step off Γ. The learned potential PET-MAD relaxed all 30 distinct arrangements of the added and missing atoms. It then searched for distortions from 204 shaken starts, and PBEsol relaxed its lowest 6 minima and went on from the lowest. The arrangements had two searches, of which the second and longer favoured symmetric ones, and replaced the first only if PBEsol put it 3 meV per formula unit lower. Each functional relaxed the atoms and the lattice itself, and went on downhill wherever a vibration at Γ was unstable, alone or with a strain, whose stiffness was taken from the learned potential. So only distortions with this cell's period were tried. PBEsol had put another form of the anatase cell, with 1.1% less volume, within 1 meV per formula unit of its own, so r²SCAN+rVV10 and the LDA then relaxed it too. Since the functionals then had different forms of the anatase cell, r²SCAN+rVV10, PBEsol and the LDA each relaxed another functional's form too. That gave no minimum of this phase over 0.5 meV per formula unit below the one that each functional already had, which may be such a form itself. Each functional's values are for the lowest minimum of this phase that it reached, to within 0.5 meV per formula unit, and any force constants that it takes from PBEsol are for PBEsol's own relaxation of that form or of its start. Force constants are by central differences: along all 69 directions in PBEsol, and along the soft and polar ones (15 in r²SCAN+rVV10 and 16 in the LDA) in the others, with PBEsol's between the rest. Optical permittivities and Born charges are by perturbation theory, which VASP doesn't have for meta-GGAs. So each permittivity that is labelled r²SCAN+rVV10 has that functional's structure and forces, but PBEsol's optical part and Born charges on that structure. For fields of 1 MV/cm, the atoms are relaxed at fixed strain under the field's forces on their zero-field Born charges, with the symmetry that the field leaves. Gaps are on a finer mesh through Γ. A hybrid's is for the r²SCAN+rVV10 structure, as PBEsol's gap there plus the hybrid's change from it on a coarse mesh. The dielectric-dependent hybrid is PBE0 with its share of exact exchange set to 1 over PBEsol's mean optical permittivity there.", "definitions": "Permittivities are relative and at fixed strain, for one domain with classical ions at 0 K, and have no part from moving walls, hopping defects or carriers. a, b and c are the conventional axes of the ideal anatase structure, as this cell deforms them. Where it shears them, values along a, b and c are along the three perpendicular directions that lie nearest to them. A mean is a third of the trace. A numerical range is for every force constant being 0.1 eV/Å² stiffer or softer, and a permittivity is given as over a value where a direction that carries a dipole is too flat to resolve. The permittivity between two fields is the change in electric displacement over the change in field, each applied to the relaxed cell. An axis's soft mode is the lowest transverse vibration that gives at least a tenth of the ions' permittivity along it, or else the one that gives most. Where several give about a tenth, a slight change in the forces can change which that is. A negative frequency is an imaginary one. A polar distortion is one that allows a polarisation which the ions on their ideal sites wouldn't, and may be only a dopant's off-centring. Shifts are from the nearest ideal sites, less the anions' mean shift. Their polarisation has no part from the electrons, and includes that of the atoms that move around a dopant or vacancy, which isn't ferroelectricity. Space groups hold within 0.012 Å, and coordinations are Hoppe's effective ones. A cell's framework is the bonds of the cations on Ti's sites, up to 1.3 times each one's mean length. The cell counts as its phase while it keeps most of the ideal framework's bonds, gains few others, and keeps roughly its shape, so it may be tilted, distorted, or rebuilt around a dopant.", "known_errors": ["Against measurements, where the first method is judged by marks that were set beforehand. In these checks alone, a cell with any polar distortion counts as having a 1/ε of 0, since none of the measured crystals is ferroelectric.", "1/ε of rutile, anatase, SnO₂ and GeO₂ at room temperature, in r²SCAN+rVV10, PBEsol and the LDA: 7 values are off by a mean 27%, 31% and 21%, or with signs −23%, −31% and −19% (mark 20%). That misses.", "1/ε of rutile, titanates and BaZrO₃ under 50 K, in r²SCAN+rVV10, PBEsol and the LDA: 6 values are off by a mean 32%, 49% and 31%, or with signs −27%, −49% and −2.7% (mark 20%). That misses.", "1/ε between undoped oxides or their axes, in r²SCAN+rVV10, PBEsol and the LDA: 20 changes are off by 23%, 24% and 26% of their mean size (mark 50%); the sign is right in 20, 20 and 20 of 20 (mark 80%). That passes. Scored again afterwards, with each polar cell's own permittivity: 20 changes are off by 24%, 26% and 26% of their mean size; the sign is right in 20, 19 and 20 of 20.", "1/ε with doping or alloying, in rutile, perovskites and MgO, where Al in rutile has only a sign, in r²SCAN+rVV10, PBEsol and the LDA: 7 changes are off by 132%, 122% and 136% of their mean size (mark 50%); the sign is right in 8, 5 and 7 of 10 (mark 80%). That misses. Scored again afterwards, with each polar cell's own permittivity: 7 changes are off by 62%, 72% and 63% of their mean size; the sign is right in 8, 6 and 7 of 10.", "SrTiO₃'s permittivity between ±1 MV/cm at room temperature, from a fit that is probably extrapolated, and which of two directions in rutile a field lowers more, in r²SCAN+rVV10, PBEsol and the LDA: 1 value is off by 39%, 54% and 17%, or with signs 39%, 54% and 17% (mark 30%); the sign is right in 1, 1 and 1 of 1 (mark 100%). That misses.", "Undoped oxides' soft modes at room temperature, in r²SCAN+rVV10, PBEsol and the LDA: 11 values are off by a mean 17%, 27% and 15%, or with signs −14%, −27% and −9% (mark 15%). That misses.", "Undoped oxides' lattice constants at room temperature, in r²SCAN+rVV10, PBEsol and the LDA: 12 values are off by a mean 0.2%, 0.3% and 1.2%, or with signs −0.2%, −0.3% and −1.2% (mark 0.5%). That passes.", "Undoped oxides' optical permittivity, which for the first method is PBEsol's on its structure, in r²SCAN+rVV10, PBEsol and the LDA: 7 values are off by a mean 15%, 16% and 15%, or with signs 15%, 16% and 15% (mark 10%). That misses.", "Undoped oxides' gaps, mostly optical ones, in HSE06, the dielectric-dependent hybrid, r²SCAN+rVV10, PBEsol and the LDA: 18 values are off by a mean 8%, 6%, 29%, 42% and 40%, or with signs −2.6%, 3.0%, −29%, −42% and −40% (mark 10%); 11 changes are off by 38%, 20%, 38%, 48% and 43% of their mean size (mark 50%); the sign is right in 10, 11, 10, 9 and 10 of 11 (mark 80%). That passes.", "A ferroelectric cell's permittivity is that of one frozen domain. So a dopant or strain that makes it more polar can lower it here, and yet raise it at room temperature, by bringing the Curie point nearer. No such permittivity has a check against measurements.", "A finer k-mesh moved a soft mode's force constant by up to 0.1 eV/Å² in rutile, anatase and SrTiO₃, which is about 3% of a permittivity of 100, and 30% of one of 1,000. Equivalent axes can differ by as much. Four cases were repeated whole on finer meshes, which moved their gaps by under 1%.", "In the first 63 repeats in Quantum ESPRESSO, with other potentials, PBEsol's 1/ε differed by a median 3%. Soft crystals differed more: KTaO₃'s permittivity was about 330 here and 2,500 there, and BaO's 109 and 75.", "A doped cell is one arrangement, and not an average over them. So the arrangement, and the cell's shape, can decide the sign of a change, and of a trend with the share.", "The learned potential slightly favours polar forms. Of the first 135 cells that were searched again from another seed, two ended lower, by 1 and 4 meV per formula unit. "], "doubts": ["Some of these results are doubtful; see the notes after them."], "static_permittivity_along_a_b_c": {"r²SCAN+rVV10": [44.0, 44.0, 20.7], "PBEsol": [46.5, 46.5, 21.8], "LDA": [36.1, 72.9, 21.8]}, "mean_static_permittivity": {"r²SCAN+rVV10": 36.3, "PBEsol": 38.3, "LDA": 43.6}, "optical_permittivity_along_a_b_c": {"PBEsol on the r²SCAN+rVV10 structure": [5.59, 5.59, 5.26], "PBEsol": [5.58, 5.58, 5.26], "LDA": [5.75, 5.45, 5.5]}, "along each form's most polarisable axis (b in r²SCAN+rVV10 and PBEsol, by PBEsol's values; b in the LDA)": {"static_permittivity's_numerical_range": {"r²SCAN+rVV10": [41.8, 56.4], "PBEsol": [45.0, 48.9], "LDA": [68.8, 78.7]}, "permittivity_between_fields_of_±1_MV_per_cm": {"r²SCAN+rVV10": 43.8, "PBEsol": 46.4, "LDA": 67.0}, "polarisation_gained_in_each_field_uC_per_cm2": {"r²SCAN+rVV10": [3.79, 3.79], "PBEsol": [4.02, 4.02], "LDA": [5.84, 5.84]}, "energy_stored_in_each_field_J_per_cm3": {"r²SCAN+rVV10": [1.88, 1.88], "PBEsol": [2.01, 2.01], "LDA": [2.79, 2.79]}}, "soft_mode_along_a_b_c_per_cm": {"r²SCAN+rVV10": [190, 190, 262], "PBEsol": [183, 183, 252], "LDA": [230, 70, 339]}, "its_share_of_the_ions'_permittivity": {"r²SCAN+rVV10": [0.21, 0.21, 0.15], "PBEsol": [0.22, 0.22, 0.16], "LDA": [0.21, 0.15, 0.3]}, "the_cell's_lowest_and_highest_optical_vibration_per_cm": {"PBEsol": [62, 833]}, "gap_eV": {"r²SCAN+rVV10": 2.52, "PBEsol": 2.13, "LDA": 2.09, "HSE06": 3.7, "dielectric-dependent hybrid": 3.81}, "dielectric-dependent_hybrid's_share_of_exact_exchange": 0.183, "space_group": {"r²SCAN+rVV10": "P-42m", "PBEsol": "P-42m", "LDA": "Cmm2, whose arrangement is itself polar"}, "a_b_c_A": {"r²SCAN+rVV10": [3.782, 3.782, 10.314], "PBEsol": [3.782, 3.782, 10.305], "LDA": [3.728, 3.822, 9.959]}, "angles_deg": {"r²SCAN+rVV10": [90.0, 90.0, 90.0], "PBEsol": [90.0, 90.0, 90.0], "LDA": [90.0, 90.0, 90.0]}, "volume_per_formula_unit_A3": {"r²SCAN+rVV10": 36.89, "PBEsol": 36.86, "LDA": 35.48}, "mean_polar_shift_of_Ti_along_a_b_c_A": {"r²SCAN+rVV10": [0.0, 0.0, 0.0], "PBEsol": [0.0, 0.0, 0.0], "LDA": [0.0, 0.0, 0.064]}, "polarisation_of_the_ions'_shifts_by_formal_charges_uC_per_cm2": {"r²SCAN+rVV10": 0.0, "PBEsol": 0.0, "LDA": 7.4}, "what_explains_them_in_r²SCAN+rVV10": {"by_element": {"Ti": {"mean_bond_A": 1.92, "shortest_bond_A": 1.826, "coordination": 5.6, "largest_shift_A": 0.23, "mean_PBEsol_born_charge_along_a_b_c_e": [6.16, 6.16, 5.44]}, "Ca": {"mean_bond_A": 2.364, "shortest_bond_A": 2.363, "coordination": 6.0, "largest_shift_A": 0.0, "mean_PBEsol_born_charge_along_a_b_c_e": [2.41, 2.41, 2.9]}, "O": {"largest_shift_A": 0.55, "mean_PBEsol_born_charge_along_a_b_c_e": [-2.95, -2.95, -2.79]}, "F": {"largest_shift_A": 0.74, "mean_PBEsol_born_charge_along_a_b_c_e": [-2.1, -2.1, -0.94]}}, "framework's_bonds": {"ideal": 48, "lost": 2, "new": 0}, "valence_edge": {"over_the_mean_potential_at_the_oxygen_cores_eV": 122.39, "elements'_shares": {"O": 0.92, "F": 0.05}}, "conduction_edge": {"over_the_mean_potential_at_the_oxygen_cores_eV": 124.91, "elements'_shares": {"Ti": 0.98}}}, "changes": {"from": "anatase TiO₂, stress-free", "1000 over the mean static permittivity": {"r²SCAN+rVV10": 6.6, "PBEsol": 6.8, "LDA": 0.5, "methods_agree_on_the_sign": "yes"}, "the permittivity between fields of ±1 MV/cm along the most polarisable axis": {"r²SCAN+rVV10": -13.5, "PBEsol": -16.2, "LDA": 13.9, "methods_agree_on_the_sign": "no"}, "the gap, in eV": {"r²SCAN+rVV10": -0.03, "PBEsol": -0.01, "LDA": -0.02, "HSE06": 0.01, "dielectric-dependent hybrid": 0.31, "methods_agree_on_the_sign": "no"}}, "r²SCAN+rVV10_structure": {"cell_A": [[3.782, 3.782, 0.0], [3.782, -3.782, 0.0], [0.0, 0.0, -10.314]], "fractional_positions": {"Ti": "0.0000 0.5000 0.5000; 0.5000 0.0000 0.5000; 0.2377 0.2377 0.2704; 0.2377 0.7623 0.7296; 0.7623 0.2377 0.7296; 0.7623 0.7623 0.2704; 0.5000 0.5000 0.0000", "Ca": "0.0000 0.0000 0.0000", "O": "0.0000 0.5000 0.3069; 0.0000 0.5000 0.6931; 0.0000 0.0000 0.7706; 0.5000 0.0000 0.3069; 0.2893 0.2893 0.0865; 0.2457 0.2457 0.4625; 0.5000 0.0000 0.6931; 0.0000 0.0000 0.2294; 0.2457 0.7543 0.5375; 0.2893 0.7107 0.9135; 0.7543 0.2457 0.5375; 0.7107 0.7107 0.0865; 0.7543 0.7543 0.4625; 0.7107 0.2893 0.9135", "F": "0.5000 0.5000 0.7201; 0.5000 0.5000 0.2799"}}, "notes_on_the_results": {"doubts": ["The anatase cell ends in another form in the LDA than in r²SCAN+rVV10 and PBEsol, so their values are for different structures, in which some distances differ by about 2.3 Å or more, even at one volume.", "The functionals differ more than twofold on the polarisation of its ions' shifts, so their static permittivities are for different states."]}, "run_times": ["a search with the learned potential PET-MAD (24 atoms): 208 s on 16 vCPUs (AMD EPYC).", "a search with the learned potential PET-MAD (24 atoms): 228 s on 32 vCPUs (AMD EPYC).", "PBEsol relaxation in VASP, 9 runs (24 atoms): 125 to 780 s each on 16 vCPUs (AMD EPYC, Intel Xeon).", "PBEsol forces on displaced atoms in VASP, 3 runs (24 atoms): 1,056 to 1,824 s each on 16 vCPUs (AMD EPYC).", "r²SCAN+rVV10 relaxation in VASP, 3 runs (24 atoms): 441 to 1,293 s each on 16 vCPUs (AMD EPYC, Intel Xeon).", "PBEsol permittivity and Born charges by perturbation theory in VASP, 3 runs (24 atoms): 645 to 771 s each on 16 vCPUs (AMD EPYC, Intel Xeon).", "r²SCAN+rVV10 forces on displaced atoms in VASP (24 atoms): 946 s on 16 vCPUs (Intel Xeon).", "LDA relaxation in VASP, 4 runs (24 atoms): 113 to 163 s each on 16 vCPUs (AMD EPYC, Intel Xeon).", "LDA forces on displaced atoms in VASP, 6 runs (24 atoms): 114 to 496 s each on 16 vCPUs (AMD EPYC, Intel Xeon).", "r²SCAN+rVV10 relaxation under constant forces in VASP, 2 runs (24 atoms): 446 to 1,335 s each on 16 vCPUs (AMD EPYC).", "r²SCAN+rVV10 levels on a fine mesh in VASP (24 atoms): 662 s on 16 vCPUs (AMD EPYC).", "PBEsol relaxation under constant forces in VASP (24 atoms): 184 s on 16 vCPUs (AMD EPYC).", "PBEsol levels on a fine mesh in VASP, 2 runs (24 atoms): 207 to 373 s each on 16 vCPUs (AMD EPYC, Intel Xeon).", "LDA permittivity and Born charges by perturbation theory in VASP (24 atoms): 714 s on 16 vCPUs (AMD EPYC).", "LDA relaxation under constant forces in VASP (24 atoms): 115 s on 16 vCPUs (Intel Xeon).", "LDA levels on a fine mesh in VASP (24 atoms): 211 s on 16 vCPUs (Intel Xeon).", "HSE06 single point in VASP (24 atoms): 930 s on 32 vCPUs (AMD EPYC).", "dielectric-dependent hybrid single point in VASP (24 atoms): 666 s on 32 vCPUs (AMD EPYC)."]}